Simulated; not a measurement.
{"formula": "FePS3", "space_group": "C2/m", "property": "relaxed structure and ground state", "method": {"name": "optB88-vdW", "program": "VASP 6.6.1", "in_general": "The crystal is relaxed with density functional theory in VASP, a plane-wave PAW code, using optB88-vdW, a nonlocal van der Waals functional, with spin. DFT starts from a learned potential's guess (PET-MAD or PET-OMat) where that lies near the starting structure, and from the starting structure too where the guess goes far. A few collinear magnetic orders are tried wherever a moment survives, and the relaxation keeps the starting symmetry unless such an order lowers it. All this is at 0 K, for perfectly ordered crystals, without zero-point energy, spin–orbit coupling or a Hubbard U. VASP gives the energies, forces and stresses, and our own optimiser moves the atoms and the cell, with the stress corrected for the finite cutoff."}, "values": {"volume_Å3_per_atom": 17.38, "density_g_per_cm3": 3.5, "formation_energy_eV_per_atom": -0.304, "band_gap_eV": 0.15, "least_direct_gap_eV": 0.24, "magnetic_order": "none"}, "structure": {"cell": {"a": 5.792, "b": 10.015, "c": 6.321, "beta": 108.57}, "sites": [["Fe", "4g", 0, 0.1668, 0], ["P", "4i", 0.4357, 0, 0.8196], ["S", "4i", 0.2183, 0, 0.2333], ["S", "8j", 0.2632, 0.3173, 0.232]], "relaxed_in": "optB88-vdW", "starting_structure": "a measured one from the Crystallography Open Database", "before_relaxation": {"space_group": "C2/m", "cell": {"a": 5.934, "b": 10.28, "c": 6.772, "beta": 107.2}, "sites": [["Fe", "4g", 0, 0.1672, 0], ["P", "4i", 0.4429, 0, 0.8292], ["S", "4i", 0.2508, 0, 0.2474], ["S", "8j", 0.2481, 0.3341, 0.2479]]}}, "measured": ["Measured at an unlisted temperature: a = 5.934 Å, b = 10.280 Å, c = 6.772 Å and β = 107.20° (Klingen et al., Zeitschrift für anorganische und allgemeine Chemie 401, 97, 1973; COD 1527654). The relaxed volume is 11.9% smaller. In the measured cell, the relaxed fractional coordinates put every atom within 0.24 Å of its measured place. One Fe atom's 6 nearest S in the measured crystal lie at a mean of 2.55 Å, and in the relaxed one the same atoms lie at a mean of 2.31 Å. One P atom's 3 nearest S in the measured crystal lie at a mean of 2.03 Å, and in the relaxed one the same atoms lie at a mean of 2.13 Å. Either the calculation or the measurement may be at fault, since published coordinates are often much less sure than the cell."], "notes_on_the_results": {"notes": ["Relaxed FePS₃: space group C2/m, 10 atoms in the primitive cell, 17.38 Å³ per atom, 3.50 g/cm³", "Neighbours: Fe has 6 S (4 at 2.31 and 2 at 2.32 Å) [FeS₆ octahedron, angles 87 to 98°]. P has 3 S at 2.13 Å and 1 P at 2.16 Å. S1 has 1 P at 2.13 Å and 2 Fe at 2.32 Å. S2 has 1 P at 2.13 Å and 2 Fe at 2.31 Å. The shortest Fe–Fe distance is 3.34 Å.", "The strongest bonds, judged by their lengths, form layers, and the shortest contact between those is P–S at 3.51 Å.", "DFT ends in this structure both from the starting structure and from a learned potential's guess.", "Formation energy: −0.304 eV per atom, from ferromagnetic bcc Fe (space group Im-3m), black P (space group Cmce; measured enthalpies usually start from red P or else from white P, which lies higher) and orthorhombic S₈ (space group Fddd).", "Magnetism: no moments.", "This is the lowest state found from 24 collinear starts. With each relaxed and with the full k-points, this state lies 101 meV per Fe below parallel spins.", "Band gap (optB88-vdW): 0.15 eV, indirect, from a point near k = (0.19, 0.42, 0.32) to a point near k = (0.5, 0, −0.49). The least direct gap is 0.24 eV, at a point near k = (0.44, 0, −0.44). Here k is in the reciprocal axes of the conventional cell."]}, "run_times": {"this_calculation": ["VASP, optB88-vdW single point, 16 runs (10 atoms, light settings): from 38 s (3×3×3 k-mesh, spin-polarised) to 4.0 min (135 k-points, spin-polarised) on 16 vCPUs, summing to 37 min.", "VASP, optB88-vdW single point, 17 runs (20 atoms, spin-polarised, light settings): from 2.1 min to 5.5 min (both of those: 80 k-points) on 32 vCPUs, summing to 67 min.", "The learned potential PET-OMat, finite-difference Hessian to precondition DFT's relaxation, 10 runs: from 8 s to 14 s (both of those: 10 atoms) on 4 vCPUs (Intel Xeon), summing to 1.8 min.", "VASP, optB88-vdW relaxation, 7 runs (10 atoms): from 3.3 min (63 k-points, 4 steps) to 22 min (100 k-points, spin-polarised, 10 steps) on 16 vCPUs, summing to 71 min.", "VASP, optB88-vdW relaxation, 3 runs (20 atoms, spin-polarised): from 16 min (147 k-points, 3 steps) to 21 min (60 k-points, 6 steps) on 32 vCPUs (Intel Xeon), summing to 54 min.", "VASP, optB88-vdW single point with band energies (10 atoms, 5×5×5 k-mesh, bands at 245 k-points): 3.1 min on 16 vCPUs (Intel Xeon).", "Together these used 94 vCPU-hours."]}}